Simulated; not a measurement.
{"formula": "GeAsSe", "space_group": "Pnna", "property": "thermal expansion", "method": {"name": "the quasi-harmonic approximation to first order (Grüneisen's relation), by finite displacements in r²SCAN+rVV10", "program": "The DFT code for the forces and stresses, with our own scripts for the phonons and their sums", "known_error": "In our test of r²SCAN+rVV10 on four simple layered crystals whose results were settled, none of them a halide, a metal or a magnet, the mean coefficient was up to 15% from the measured one, and an axis's up to a third."}, "notes": ["Wavevectors q are in the reciprocal axes of the conventional cell.", "The remaining notes are on the crystal's structure and ground state.", "The gap in r²SCAN+rVV10 is typically 20 to 30% too narrow, by our tests."], "structure": {"cell": {"a": 5.085, "b": 10.188, "c": 11.907}, "sites": [["Ge", "4c", 0.25, 0, 0.2343], ["Ge", "4d", 0.7052, 0.25, 0.25], ["As", "8e", 0.0785, 0.5855, 0.8688], ["Se", "8e", 0.0716, 0.6566, 0.39]], "relaxed_in": "r²SCAN+rVV10", "starting_structure": "a measured one from the Crystallography Open Database"}, "values": {"mean_linear_expansion_at_300_K_1e-6_per_K": null}, "ground_state": {"method": "r²SCAN+rVV10", "program": "dft", "energy_above_hull_meV_per_atom": 0, "magnetic_order": "none"}, "notes_on_the_results": {"notes": ["The expansion isn't settled, since its modes vary too much over the zone: a set of wavevectors and a finer one give mean linear coefficients of 11.9 and 10.1 × 10⁻⁶/K, and differ by up to 6.1 along an axis. The numbers that follow may be far off, and aren't counted as results. The phonons are frozen waves at the 3 distinct wavevectors of a superlattice 14.4 Å across, in supercells of up to 96 atoms, with the crystal pulled and pushed by up to 0.8%. The modes that bend and part the layers lie in a small part of the zone, so our own scripts interpolate the force constants to a dense mesh, leaving out the long-range field of any polar mode. As a check, a set that samples the zone more coarsely (the 2 distinct wavevectors of a superlattice 10.2 Å across, in supercells of up to 48 atoms) gives a mean coefficient of 11.9 × 10⁻⁶/K and a mean Grüneisen parameter of 0.52, both at 300 K. Along an axis the two sets' coefficients differ by up to 6.1 × 10⁻⁶/K.", "At 300 K the mean linear coefficient is 10.1 × 10⁻⁶/K: 5.1 along a, 8.3 along b and 17.0 along c. The mean coefficient is 9.6 at 200 K, 10.3 at 400 K, 10.4 at 500 K, 10.5 at 700 K and 10.6 at 1000 K, and averages 10.5 from 300 to 1000 K. By 1300 K its length along an axis has changed by over 1.7%, beyond which this first-order theory isn't trusted. At face value, and if the crystal stays solid, it gives 10.6 at 1300 K. The modes and the stiffness are kept as at 0 K, so above 300 K a real crystal's coefficient usually rises further than these do. At 100 K these wavevectors give 7.9, which may be far off, since they stand poorly for the lowest modes.", "At 300 K the coefficient is the mean Grüneisen parameter, 0.45, times the heat capacity, 1.50 J/(K cm³), over three times the bulk modulus, 22.0 GPa by Reuss's bound, all at the volume that zero-point motion gives at 0 K. The first two multiply to the thermal pressure coefficient, by which the pressure rises at fixed volume: 0.67 MPa/K. The full quasi-harmonic approximation, which lets the crystal soften as it swells, gives 11.0 × 10⁻⁶/K, and in insulators tends to overshoot. Here the full approximation takes each frequency as a straight line in the strain. In our test on seven cubic crystals, a fifth to a third of its rise over the first-order value came from that simplification.", "The lowest third of the modes, at 65 cm⁻¹ on average and with 48% of their kinetic energy on Se, have a Grüneisen parameter of 0.79, and add 6.3 × 10⁻⁶/K to the mean coefficient. For the middle third (167 cm⁻¹, 54% on As) those are 0.19 and 1.5, and for the highest (270 cm⁻¹, 57% on Ge) 0.34 and 2.4. In the coarser set of wavevectors the parameters differ from these by up to 0.21, and the frequencies by up to 1%. Modes with a negative Grüneisen parameter cancel under 1% of what the rest adds. In the coarser set that share is 1%.", "If the cell were held, the thermal pressure would grow by 0.92 along a, 0.97 along b and 0.59 along c, in MPa/K. The compliances that turn that into strain, at the volume of 0 K, are S₁₁ = 21.0, S₂₂ = 19.2, S₃₃ = 45.1, S₁₂ = −9.92, S₁₃ = −7.98 and S₂₃ = −2.06 per TPa.", "Zero-point motion changes the static crystal's volume by +0.28%, and warming to 300 K by a further +0.72%, which makes 25.96 Å³ per atom. That takes the bulk modulus from the static crystal's 22.5 GPa to 20.6. The heat capacity at 300 K is 23.3 J/(K·mol of atoms) at constant volume, and 23.4 at constant pressure.", "The calculated modes' frequencies follow, in cm⁻¹ at the volume of 0 K, with each one's Grüneisen parameter under an even pressure in brackets. At Γ: 26 (5.23), 33 (5.03), 41 (0.90), 42 (5.73), 43 (1.89), 52 (0.78), 53 (1.02), 62 (0.28), 62 (−0.19), 66 (0.22), 74 (1.32), 78 (0.00), 81 (0.00), 85 (0.19), 86 (−0.19), 87 (0.92), 87 (0.22), 88 (0.37), 89 (0.06), 103 (−0.13), 104 (−0.09), 111 (0.27), 113 (0.47), 115 (0.12), 117 (0.37), 128 (−0.07), 129 (−0.03), 130 (−0.24), 137 (0.19), 145 (−0.02), 148 (0.08), 149 (−0.10), 152 (0.03), 184 (0.32), 185 (0.30), 185 (0.32), 186 (0.40), 190 (0.25), 192 (0.45), 209 (0.40), 210 (0.39), 2 × 227 (0.17), 228 (0.22), 229 (0.25), 234 (0.48), 234 (0.47), 237 (0.48), 238 (0.53), 247 (0.28), 248 (0.35), 249 (0.35), 252 (0.43), 258 (0.27), 260 (0.24), 265 (0.30), 267 (0.34), 268 (0.43), 269 (0.42), 279 (0.44), 279 (0.45), 283 (0.34), 283 (0.37), 283 (0.22), 285 (0.22), 290 (0.20), 292 (0.20), 320 (0.21), 322 (0.20). At q = (1/4, 1/2, 1/2): 2 × 34 (1.35), 2 × 38 (1.61), 2 × 42 (0.55), 2 × 45 (1.09), 2 × 58 (0.73), 2 × 61 (1.11), 2 × 72 (0.26), 2 × 73 (0.48), 2 × 79 (0.26), 2 × 82 (0.43), 2 × 95 (−0.04), 2 × 97 (0.26), 2 × 117 (0.02), 2 × 120 (0.25), 2 × 129 (0.00), 2 × 132 (0.22), 2 × 143 (−0.15), 2 × 150 (0.13), 2 × 185 (0.27), 2 × 188 (0.40), 2 × 197 (0.37), 2 × 198 (0.38), 2 × 225 (0.19), 2 × 226 (0.20), 2 × 242 (0.43), 2 × 243 (0.46), 2 × 249 (0.30), 2 × 251 (0.35), 2 × 261 (0.31), 2 × 263 (0.32), 2 × 276 (0.39), 2 × 277 (0.42), 2 × 285 (0.24), 2 × 287 (0.24), 2 × 301 (0.25), 2 × 303 (0.26). At q = (1/2, 0, 0): 2 × 37 (0.34), 2 × 45 (1.54), 2 × 47 (0.54), 2 × 51 (0.64), 2 × 63 (0.06), 2 × 63 (1.05), 2 × 66 (0.03), 2 × 67 (0.74), 2 × 76 (0.37), 2 × 89 (0.19), 2 × 97 (0.16), 2 × 107 (0.23), 2 × 110 (0.09), 2 × 119 (0.23), 2 × 129 (0.19), 2 × 136 (0.18), 2 × 139 (−0.23), 2 × 145 (0.13), 2 × 183 (0.33), 2 × 186 (0.37), 2 × 199 (0.37), 2 × 201 (0.40), 2 × 220 (0.18), 2 × 228 (0.17), 2 × 247 (0.36), 2 × 249 (0.41), 2 × 250 (0.38), 2 × 255 (0.33), 2 × 260 (0.36), 2 × 261 (0.35), 2 × 273 (0.39), 2 × 279 (0.36), 2 × 286 (0.21), 2 × 289 (0.22), 2 × 296 (0.32), 2 × 299 (0.29).", "In DFT the crystal has no imaginary mode at the wavevectors that were calculated for these numbers, at the volume that it has at rest. It is stable throughout the zone in the learned potential PET-MAD, on a structure that the potential relaxed and DFT didn't. But in the learned potential PET-OMAD, which relaxes the structure in place of DFT, the crystal has an imaginary mode of 17i cm⁻¹ at rest or under a slight strain. None of the distortions that DFT tried, which a separate search in learned potentials chose and which were frozen in with nothing relaxed, lowers its energy by as much as 0.3 meV per atom. If it has a very soft mode after all, so few wavevectors miss what that adds. Left out are defects, melting and other changes of phase, and any anharmonicity beyond the modes' shift with strain.", "A separate calculation of its harmonic spectrum, by frozen waves, found no imaginary mode at its own wavevectors."]}, "run_times": {"this_property": ["The learned potential PET-OMAD, relaxation, and quasi-harmonic phonons in supercells (24-atom unit cell): 4.0 min on 4 vCPUs (Intel Xeon).", "The learned potential PET-MAD, relaxation, and quasi-harmonic phonons in supercells (24-atom unit cell): 6.8 min on 4 vCPUs (AMD EPYC).", "The learned potential PET-OMat, relaxation (24 atoms): 11 s on 4 vCPUs (AMD EPYC).", "The learned potential PET-MAD, search for soft phonons and shears in small supercells, with nothing relaxed (24-atom unit cell, 8 irreducible q-points): 44 s on 4 vCPUs (AMD EPYC).", "The learned potential PET-OMat, search for soft phonons and shears in small supercells, with nothing relaxed (24-atom unit cell, 8 irreducible q-points): 35 s on 4 vCPUs (AMD EPYC).", "r²SCAN+rVV10 single point, 3 runs: from 13 s (48 atoms, 15 k-points) to 14 s (24 atoms, 72 k-points) on 16 vCPUs (AMD EPYC), summing to 41 s.", "r²SCAN+rVV10 single point (24 atoms, 72 k-points): 2.4 min on 4 vCPUs (Intel Xeon Platinum 8259CL).", "r²SCAN+rVV10 single point, 273 runs: from 10 s (24 atoms, 40 k-points) to 4.0 min (96 atoms, 12 k-points) on 16 vCPUs, summing to 4.0 h.", "Together these used 66 vCPU-hours."]}}